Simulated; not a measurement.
{"formula": "C7H4Cl5FOTi", "space_group": "P2_1/c", "property": "electric field gradients and quadrupole couplings", "method": {"name": "r²SCAN+rVV10", "program": "dft", "known_error": "In our tests on 74 crystals, 83 quadrupole couplings of various elements lay typically 10% from the measured ones, and within 25% four times in five, though small ones can be far off."}, "notes": ["The gradients are for atoms at rest. Vzz is the tensor's principal value of largest size. A coupling is the size of eQVzz/h, for the isotope's tabulated quadrupole moment Q (Stone, IAEA, INDC(NDS)-0833, 2021). A site's number counts its element's sites in the structure's order.", "Our tests had no ²H. Where water or a CH₃, NH₃ or NH₄ group turns, a measured coupling is an average, and can be far smaller.", "The remaining notes are on the crystal's structure and ground state.", "In a crystal of molecules, the gap in r²SCAN+rVV10 was typically 35 to 45% narrower than by G₀W₀ in our tests."], "values": {"sites": {"Ti": {"Vzz_1e21_V_per_m2": 1.48, "asymmetry": 0.42, "isotope": "49Ti", "quadrupole_coupling_size_MHz": 8.87, "highest_NQR_line_MHz": 1.87}, "H1": {"Vzz_1e21_V_per_m2": 2.82, "asymmetry": 0.05, "isotope": "2H", "quadrupole_coupling_size_MHz": 0.195, "highest_NQR_line_MHz": 0.149}, "H2": {"Vzz_1e21_V_per_m2": 2.82, "asymmetry": 0.06, "isotope": "2H", "quadrupole_coupling_size_MHz": 0.195, "highest_NQR_line_MHz": 0.149}, "H3": {"Vzz_1e21_V_per_m2": 2.81, "asymmetry": 0.05, "isotope": "2H", "quadrupole_coupling_size_MHz": 0.194, "highest_NQR_line_MHz": 0.148}, "H4": {"Vzz_1e21_V_per_m2": 2.82, "asymmetry": 0.06, "isotope": "2H", "quadrupole_coupling_size_MHz": 0.195, "highest_NQR_line_MHz": 0.149}, "C1": {"Vzz_1e21_V_per_m2": -3.69, "asymmetry": 0.71}, "C2": {"Vzz_1e21_V_per_m2": -1.64, "asymmetry": 0.57}, "C3": {"Vzz_1e21_V_per_m2": 3.64, "asymmetry": 0.18}, "C4": {"Vzz_1e21_V_per_m2": -4.8, "asymmetry": 0.41}, "C5": {"Vzz_1e21_V_per_m2": 2.51, "asymmetry": 0.29}, "C6": {"Vzz_1e21_V_per_m2": 3.73, "asymmetry": 0.22}, "C7": {"Vzz_1e21_V_per_m2": 2.48, "asymmetry": 0.27}, "O": {"Vzz_1e21_V_per_m2": -13.5, "asymmetry": 0.44, "isotope": "17O", "quadrupole_coupling_size_MHz": 8.36, "highest_NQR_line_MHz": 2.42}, "Cl1": {"Vzz_1e21_V_per_m2": 32.3, "asymmetry": 0.4, "Vzz_axis": "towards a neighbouring C", "isotope": "35Cl", "quadrupole_coupling_size_MHz": 63.8, "highest_NQR_line_MHz": 32.7}, "Cl2": {"Vzz_1e21_V_per_m2": 7.22, "asymmetry": 0.04, "Vzz_axis": "towards a neighbouring Ti", "isotope": "35Cl", "quadrupole_coupling_size_MHz": 14.3, "highest_NQR_line_MHz": 7.13}, "Cl3": {"Vzz_1e21_V_per_m2": 6.6, "asymmetry": 0.17, "Vzz_axis": "towards a neighbouring Ti", "isotope": "35Cl", "quadrupole_coupling_size_MHz": 13.0, "highest_NQR_line_MHz": 6.55}, "Cl4": {"Vzz_1e21_V_per_m2": -8.65, "asymmetry": 0.51, "Vzz_axis": "at 89° to its shortest bond (to Ti)", "isotope": "35Cl", "quadrupole_coupling_size_MHz": 17.1, "highest_NQR_line_MHz": 8.91}, "Cl5": {"Vzz_1e21_V_per_m2": 7.11, "asymmetry": 0.17, "Vzz_axis": "towards a neighbouring Ti", "isotope": "35Cl", "quadrupole_coupling_size_MHz": 14.0, "highest_NQR_line_MHz": 7.06}, "F": {"Vzz_1e21_V_per_m2": 26.9, "asymmetry": 0.28}}}, "structure": {"cell": {"a": 6.968, "b": 18.408, "c": 9.361, "beta": 106.35}, "sites": [["Ti", "4e", 0.149, 0.0054, 0.2054], ["H", "4e", 0.268, 0.1826, 0.5943], ["H", "4e", 0.3282, 0.6721, 0.6628], ["H", "4e", 0.4388, 0.1097, 0.9568], ["H", "4e", 0.5065, 0.1215, 0.4792], ["C", "4e", 0.2133, 0.1698, 0.1049], ["C", "4e", 0.3402, 0.2096, 0.0338], ["C", "4e", 0.3564, 0.2144, 0.5389], ["C", "4e", 0.4021, 0.7225, 0.0959], ["C", "4e", 0.4172, 0.7023, 0.6053], ["C", "4e", 0.4544, 0.1683, 0.9613], ["C", "4e", 0.4882, 0.18, 0.4751], ["O", "4e", 0.2268, 0.1041, 0.1245], ["Cl", "4e", 0.036, 0.2182, 0.164], ["Cl", "4e", 0.0422, 0.6047, 0.7517], ["Cl", "4e", 0.0809, 0.0626, 0.3921], ["Cl", "4e", 0.1834, 0.536, 0.4583], ["Cl", "4e", 0.4776, 0.5145, 0.7984], ["F", "4e", 0.2765, 0.6895, 0.1595]], "relaxed_in": "r²SCAN+rVV10", "starting_structure": "a measured one from the Crystallography Open Database"}, "ground_state": {"method": "r²SCAN+rVV10", "program": "dft", "energy_above_hull_meV_per_atom": 193, "magnetic_order": "none"}, "notes_on_the_results": {"notes": ["By Löwdin's projections, Cl1's p orbital along the axis of Vzz holds 1.29 electrons, and the two across it 1.89 each on average; Cl2's p orbital along the axis of Vzz holds 1.70 electrons, and the two across it 1.85 each on average; Cl4's p orbital along the axis of Vzz holds 1.90 electrons, and the two across it 1.77 each on average. These counts move charge from anions to cations, so they compare only between sites with like neighbours, and to about 0.03 electron. In our tests such counts followed large changes of a gradient, but not always those of about 10%."]}, "run_times": {"this_property": ["r²SCAN+rVV10 single point with electric field gradients (76 atoms, 40 k-points): 71 s on 16 vCPUs (Intel Xeon).", "r²SCAN+rVV10 single point (76 atoms, 40 k-points): 2.1 min on 16 vCPUs (Intel Xeon).", "Together these used 53 vCPU-minutes."]}}